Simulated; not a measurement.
{"formula": "Y5PtSb2", "space_group": "Pnma", "property": "orbital make-up of the electronic states", "method": {"name": "r²SCAN+rVV10, with Löwdin's projections of the states", "program": "our DFT code", "known_error": "In our tests on 61 crystals, our DFT code and VASP agreed within 0.05 eV on a centre and 1 point on a share nine times in ten, but another choice of orbitals often changes a share by 10 to 60% of itself, and typically moves a centre by 0.1 eV, or by 0.3 for an early metal's d and 0.7 for a metal's p."}, "notes": ["Our DFT code projects the states on free atoms' orbitals, made orthogonal by Löwdin's method, and our own script averages over energy, so counts and shares are approximate.", "A shell's centre is the mean energy of the middle 80% of its filled states, over all its element's atoms, and its marks are the means around their 10% and 90% points. Its count includes its share of the bonds, so a formally empty shell has one too.", "Energies are from the Fermi level, and states are counted down to −12 eV, or −17 for Y 4d, Sb 5s and Sb 5p. A shell may have gaps between its marks, so its centre is a mean and needn't be a level. Weight in a distant band can pull a mark far out, and the centre too.", "Densities of states are of both spins, and are converged to about 5%, except beside narrow peaks and in dips. Those at the Fermi level are averaged over about 0.1 eV, so beside a steep edge they take in its tail.", "The rest of the states lies in shells that aren't named, such as most elements' outer s, or in no orbital, as between the atoms. Most metals' empty p shells aren't projected on, so their neighbours' counts and shares take in part of that weight.", "The d shell of Y is wide enough to take in part of the neighbours' states, so its weight in the filled states and at the Fermi level can be too high.", "These states are calculated without spin–orbit coupling, which would split Pt 5d and Sb 5p."], "caution": "The crystal's structure or ground state is in some doubt; see the notes after the results.", "values": {"filled_shells": {"Y 4d": {"electrons_per_atom": 2.1, "centre_eV": -2.17, "lower_mark_eV": -5.5, "upper_mark_eV": -0.3}, "Pt 5d": {"electrons_per_atom": 8.8, "centre_eV": -3.89, "lower_mark_eV": -4.2, "upper_mark_eV": -3.4}, "Sb 5s": {"electrons_per_atom": 1.5, "centre_eV": -9.95, "lower_mark_eV": -10.4, "upper_mark_eV": -9.0}, "Sb 5p": {"electrons_per_atom": 3.9, "centre_eV": -3.18, "lower_mark_eV": -4.5, "upper_mark_eV": -2.0}}, "states_at_the_fermi_level_per_eV_per_atom": 0.46, "mean_states_per_eV_per_atom_in_ranges_from_the_fermi_level": {"−1.5 to 0 eV": 0.56, "−0.3 to 0 eV": 0.56, "0 to 0.3 eV": 0.65, "0 to 1.5 eV": 0.83}, "shares_at_the_fermi_level_percent": {"Y 4d": 78, "Sb 5p": 4, "Pt 5d": 2, "the rest": 16}, "states_at_the_fermi_level_per_eV_per_atom_of_its_element": {"Y 4d": 0.57, "Pt 5d": 0.089, "Sb 5s": 0.007, "Sb 5p": 0.07}}, "structure": {"cell": {"a": 12.261, "b": 8.846, "c": 7.988}, "sites": [["Y", "4c", -0.0002, 0.25, 0.0461], ["Y", "4c", 0.2118, 0.25, 0.3319], ["Y", "4c", 0.3053, 0.25, 0.8622], ["Y", "8d", 0.0712, 0.0437, 0.6799], ["Pt", "4c", 0.4883, 0.25, 0.0777], ["Sb", "8d", 0.1732, 0.5072, 0.0606]], "relaxed_in": "r²SCAN+rVV10", "starting_structure": "a calculated one from the Materials Cloud three-dimensional crystals database, as copied in the data set Massive Atomic Diversity"}, "ground_state": {"method": "r²SCAN+rVV10", "program": "our DFT code", "energy_above_hull_meV_per_atom": 0, "magnetic_order": "ferromagnetic", "kind_of_order_is_decided_in_this_method": false}, "notes_on_the_results": {"notes": ["Within 1.5 eV of the Fermi level the density of states, per eV and atom and averaged over about 0.1 eV, is highest (1.11) at +0.75 eV. Within 1.5 eV of the Fermi level it is lowest (0.30) at the lower end of that range.", "The remaining notes are on the crystal's structure and ground state.", "The magnetic order is undecided, since no order with opposed spins was tried. DFT often gives a metal weak moments that the real one lacks, so this one's may not be real."]}, "run_times": {"this_property": ["Our DFT code, r²SCAN+rVV10 single point with density of states (32 atoms, 60 k-points, 432-point k-mesh for the density of states, spin-polarised): 8.5 min on 16 vCPUs (AMD EPYC)."]}}